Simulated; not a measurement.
{"formula": "TiZnSn", "space_group": "Amm2", "property": "electric field gradients and quadrupole couplings", "method": {"name": "r²SCAN", "program": "dft", "known_error": "In our tests on 74 crystals, 83 quadrupole couplings of various elements lay typically 10% from the measured ones, and within 25% four times in five, though small ones can be far off."}, "notes": ["The gradients are for atoms at rest. Vzz is the tensor's principal value of largest size. A coupling is the size of eQVzz/h, for the isotope's tabulated quadrupole moment Q (Stone, IAEA, INDC(NDS)-0833, 2021). A site's number counts its element's sites in the structure's order.", "Spin–orbit coupling is left out, which can move the gradients at and beside Sn. In our tests it moved some heavy elements' by next to nothing, and Bi's in Bi₂Se₃ by over half."], "caution": "Some of these results are doubtful; see the notes after them.", "values": {"sites": {"Ti1": {"Vzz_1e21_V_per_m2": 1.6, "asymmetry": 0.51, "isotope": "49Ti", "quadrupole_coupling_size_MHz": 9.55, "highest_NQR_line_MHz": 1.99}, "Ti2": {"Vzz_1e21_V_per_m2": -1.61, "asymmetry": 0.9, "isotope": "49Ti", "quadrupole_coupling_size_MHz": 9.61, "highest_NQR_line_MHz": 1.88}, "Zn1": {"Vzz_1e21_V_per_m2": 4.23, "asymmetry": 0.25, "Vzz_axis": "along a", "isotope": "67Zn", "quadrupole_coupling_size_MHz": 12.5, "highest_NQR_line_MHz": 3.7}, "Zn2": {"Vzz_1e21_V_per_m2": 3.71, "asymmetry": 0.99, "isotope": "67Zn", "quadrupole_coupling_size_MHz": 11.0, "highest_NQR_line_MHz": 2.9}, "Sn1": {"Vzz_1e21_V_per_m2": 20.8, "asymmetry": 0.59}, "Sn2": {"Vzz_1e21_V_per_m2": -14.2, "asymmetry": 0.79}}}, "structure": {"cell": {"a": 4.119, "b": 4.06, "c": 12.694}, "sites": [["Ti", "2a", 0, 0, 0], ["Ti", "2a", 0, 0, 0.3077], ["Zn", "2a", 0, 0, 0.6441], ["Zn", "2b", 0.5, 0, 0.4871], ["Sn", "2b", 0.5, 0, 0.1497], ["Sn", "2b", 0.5, 0, 0.8419]], "relaxed_in": "r²SCAN", "starting_structure": "a calculated one from the Alexandria database"}, "ground_state": {"method": "r²SCAN", "program": "dft", "energy_above_hull_meV_per_atom": 74, "magnetic_order": "none"}, "notes_on_the_results": {"notes": ["At Ti1, Ti2, Sn1 and Sn2, a coarser mesh of k-points may change the gradient by up to a quarter, or by 0.04 × 10²¹ V/m² where it is small.", "Where the asymmetry is near 1, Vzz's sign and axis say little."]}, "run_times": {"this_property": ["r²SCAN single point with electric field gradients (6 atoms, 3,900 k-points): 44 s on 16 vCPUs (Intel Xeon).", "r²SCAN single point with electric field gradients (6 atoms, 1,728 k-points): 1.9 min on 4 vCPUs (Intel Xeon).", "Together these used 19 vCPU-minutes."]}}